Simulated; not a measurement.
{"formula": "MgNi3C", "space_group": "Pm-3m", "property": "relaxed structure and ground state", "method": {"name": "revPBE+D3", "program": "dft", "in_general": "The crystal is relaxed with density functional theory in a plane-wave PAW code, using revPBE+D3, with spin. That is revPBE, a GGA functional, with the D3(BJ) correction for dispersion forces. DFT starts from a learned potential's guess (PET-MAD or PET-OMat) where that lies near the starting structure, and from the starting structure too where the guess goes far. A few collinear magnetic orders are tried wherever a moment survives, and the relaxation keeps the starting symmetry unless such an order lowers it. All this is at 0 K, for perfectly ordered crystals, without zero-point energy, spin–orbit coupling or a Hubbard U."}, "structure": {"cell": {"a": 3.762}, "sites": [["Mg", "1a", 0, 0, 0], ["Ni", "3c", 0, 0.5, 0.5], ["C", "1b", 0.5, 0.5, 0.5]], "relaxed_in": "revPBE+D3", "starting_structure": "a calculated one from the Materials Project", "before_relaxation": {"space_group": "Pm-3m", "cell": {"a": 3.784}, "sites": [["Mg", "1a", 0, 0, 0], ["Ni", "3c", 0, 0.5, 0.5], ["C", "1b", 0.5, 0.5, 0.5]]}}, "values": {"volume_Å3_per_atom": 10.65, "density_g_per_cm3": 6.62, "formation_energy_eV_per_atom": -0.147, "band_gap_eV": 0.0, "magnetic_order": "none"}, "notes_on_the_results": {"notes": ["Relaxed MgNi₃C: space group Pm-3m, 5 atoms in the primitive cell, 10.65 Å³ per atom, 6.62 g/cm³", "Neighbours: Mg has 12 Ni at 2.66 Å [cuboctahedron]. Ni has 2 C at 1.88 Å (180° apart), 4 Mg at 2.66 Å and 8 Ni at 2.66 Å. C has 6 Ni at 1.88 Å [CNi₆ octahedron]. The shortest Mg–Mg distance is 3.76 Å.", "Formation energy: −0.147 eV per atom, from hcp Mg (space group P6_3/mmc), ferromagnetic fcc Ni (space group Fm-3m) and graphite (space group P6_3/mmc).", "Magnetism: no moments. No lower state came from starting with parallel or opposed spins.", "Band gap (revPBE+D3): none, so it is a metal. The density of states at the Fermi level, averaged over about 0.1 eV, is 1.08 per eV per atom."]}, "run_times": {"this_calculation": ["revPBE+D3 single point, 12 runs: from 3 s (5 atoms, 686 k-points, light settings) to 14 s (10 atoms, 432 k-points, spin-polarised, light settings) on 4 vCPUs, summing to 83 s.", "revPBE+D3 relaxation (5 atoms, 686 k-points, 6 steps): 5 s on 4 vCPUs (AMD EPYC).", "revPBE+D3 single point with band energies (5 atoms, 864 k-points, bands at 146 k-points): 4 s on 4 vCPUs (AMD EPYC).", "s-dftd3, D3 dispersion energies at several volumes (5 atoms): 1 s on 4 vCPUs (AMD EPYC).", "Together these used 6.2 vCPU-minutes."]}}